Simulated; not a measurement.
{"formula": "AuO", "space_group": "C2/m", "property": "one free layer's structure and bands, and the energy to peel it off the crystal", "method": {"name": "r²SCAN+rVV10, with HSE06 for the gap that is marked so", "program": "dft", "known_error": "In our tests its exfoliation energies lay within the wide scatter of measurements for three crystals and 35% under the one measurement for a fourth, the gaps of 11 monolayers were on average a fifth narrower than tunnelling spectra give on a substrate (which itself narrows them), and the ionisation energies of three dichalcogenides were within 0.15 eV of the usual values on a substrate, so that with the narrow gaps their affinities came out 0.4 to 0.6 eV too large, while wide-gap BN's ionisation energy was 1.5 eV too small. Those tests were all without HSE06."}, "notes": ["Energies are for each Å² that the layer has in the crystal.", "Here k is in the reciprocal vectors of the layer's cell.", "The layer's other figures leave out spin–orbit coupling.", "The layer was relaxed with about 14 Å of vacuum between its images, keeping its symmetry, and wasn't tested for distortions or unstable vibrations. Its cell is converged to about 0.3% by its stress, with any steps made between relaxations in fixed cells.", "The space group and the ground state are the bulk crystal's, as are the sizes of the errors in the later notes, though their warnings about the method hold for the layer too."], "caution": "Some of these results are doubtful; see the notes after them.", "values": {"exfoliation_energy_meV_per_Å2": 33.3, "exfoliation_energy_meV_per_atom": 159, "layer_band_gap_eV": 0.34, "layer_gap_is_direct": false, "layer_least_direct_gap_eV": 0.81, "layer_valence_top_at": "S", "layer_conduction_bottom_at": "a point near k = (0.3, 0.5)", "layer_band_gap_hse06_eV": 1.04, "layer_band_gap_with_spin_orbit_eV": 0.35, "layer_ionisation_energy_eV": 5.38, "layer_electron_affinity_eV": 5.04, "layer_magnetic_order": "none", "layer_thickness_between_outermost_nuclei_Å": 1.47, "layer_strain_when_freed_percent": {"least": -5.0, "greatest": -0.4}, "layer_spacing_in_the_crystal_Å": 3.13, "shortest_contact_between_layers_Å": 3.02}, "structure": {"free_layer": {"layer_group_in_its_standard_setting": "p2/m11", "cell": {"a": 3.048, "b": 5.915, "gamma": 90.0}, "columns": ["element", "x", "y", "height_Å"], "atoms": [["Au", 0.0, 0.0, 0.0], ["Au", 0.5, 0.5, 0.0], ["O", 0.0, 0.6845, -0.735], ["O", 0.0, 0.3155, 0.735]], "relaxed_in": "r²SCAN+rVV10"}, "bulk_crystal": {"cell": {"a": 6.321, "b": 3.06, "c": 6.227, "beta": 98.06}, "sites": [["Au", "2a", 0, 0, 0], ["Au", "2d", 0, 0.5, 0.5], ["O", "4i", 0.0925, 0, 0.7029]], "relaxed_in": "r²SCAN+rVV10", "starting_structure": "a calculated one, made by putting other elements into a structure from the Materials Project or the Crystallography Open Database and relaxing it with the learned potential PET-OMat"}}, "ground_state": {"method": "r²SCAN+rVV10", "program": "dft", "energy_above_hull_meV_per_atom": 63, "magnetic_order": "none"}, "notes_on_the_results": {"notes": ["Where the edges lie is less sure than the gap, since other valleys may come close.", "In HSE06, by the DFT code, at the same positions and without spin–orbit coupling, the layer's gap is 1.04 eV, indirect by 0.55 eV. The crystal's gap in HSE06 is 0.73 eV.", "In the DFT code's r²SCAN+rVV10, the layer's gap is 0.35 eV with spin–orbit coupling and 0.34 eV without.", "The shortest contact between the crystal's layers is Au–O, which may be partly a chemical bond, unlike those in the van der Waals crystals of our tests.", "The remaining notes are on the crystal's structure and ground state.", "The crystal's relaxation moved far from the starting structure.", "Another structure of this formula, one built by analogy with a form of AgO, in space group P2_1/c, lies 40 meV per atom below the crystal.", "In r²SCAN+rVV10, a gap as narrow as this crystal's is often half the real one, or less."]}, "run_times": {"this_property": ["r²SCAN+rVV10 single point, 8 runs (4 atoms): from 7 s (48 k-points, cell with vacuum) to 17 s (600 k-points) on 4 vCPUs (AMD EPYC), summing to 99 s.", "r²SCAN+rVV10 relaxation in a fixed cell, 6 runs (4 atoms, 50 k-points, cell with vacuum): from 10 s to 15 s (both of those: 5 steps) on 4 vCPUs (AMD EPYC), summing to 72 s.", "r²SCAN+rVV10 single point with band energies, 2 runs (4 atoms, 60 k-points, bands at 140 k-points, cell with vacuum): 6 to 9 s each on 16 vCPUs (AMD EPYC).", "r²SCAN+rVV10 single point with band energies, 2 runs (4 atoms, 60 k-points, bands at 43 k-points, cell with vacuum): 9 to 13 s each on 4 vCPUs (AMD EPYC).", "HSE06 single point with band energies (4 atoms, 70 k-points, bands at 5 k-points): 18 s on 16 vCPUs (AMD EPYC).", "HSE06 single point with band energies (4 atoms, 288 k-points, bands at 6 k-points): 14 s on 16 vCPUs (Intel Xeon).", "r²SCAN+rVV10+SOC single point with band energies (4 atoms, 48 k-points, bands at 15 k-points, cell with vacuum): 9 s on 16 vCPUs (AMD EPYC).", "Together these used 28 vCPU-minutes."]}}